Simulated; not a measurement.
{"formula": "CaMgGa", "space_group": "Pmmn", "property": "Bader charges", "method": {"name": "r²SCAN, with Bader's analysis of the density", "program": "our DFT code", "known_error": "In our tests on over 100 crystals, our DFT code's and VASP's mean charges of an element differed by 0.01 e in the median, and by about 0.3 e at most, in perchlorates, where our DFT code's match a calculation with all the electrons."}, "notes": ["A Bader charge is not an oxidation state: in a salt it's usually smaller, and in an alloy it also counts how the atoms share the space.", "Our own script averages the atoms' charges, and gives any maximum of the density on a bond between two like atoms of a non-metal or metalloid to those atoms.", "Electrons between the atoms, as in an electride, count as an atom's unless the density has a maximum there."], "structure": {"origin_choice": 2, "cell": {"a": 4.127, "b": 4.496, "c": 7.955}, "sites": [["Ca", "2a", 0.25, 0.25, 0.1507], ["Mg", "2b", 0.25, 0.75, 0.506], ["Ga", "2a", 0.25, 0.25, 0.7409]], "relaxed_in": "r²SCAN", "starting_structure": "a calculated one from the Alexandria database"}, "values": {"mean_charges_e": {"Ca": 1.33, "Mg": 1.32, "Ga": -2.66}, "mean_basin_volumes_Å3": {"Ca": 16.4, "Mg": 8.9, "Ga": 48.5}}, "ground_state": {"method": "r²SCAN", "program": "our DFT code", "energy_above_hull_meV_per_atom": 0, "magnetic_order": "none"}, "run_times": {"this_property": ["Our DFT code, r²SCAN single point with Bader charges (6 atoms, 630 k-points): 21 s on 4 vCPUs (AMD EPYC)."]}}